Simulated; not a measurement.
{"formula": "Ba3Au3Al", "space_group": "C2/m", "property": "Bader charges", "method": {"name": "r²SCAN, with Bader's analysis of the density", "program": "our DFT code", "known_error": "In our tests on over 100 crystals, our DFT code's and VASP's mean charges of an element differed by 0.01 e in the median, and by about 0.3 e at most, in perchlorates, where our DFT code's match a calculation with all the electrons."}, "notes": ["Sites are numbered by element in the order of the structure's list, and are given only where an element's atoms differ by 0.05 e or more.", "A Bader charge is not an oxidation state: in a salt it's usually smaller, and in an alloy it also counts how the atoms share the space.", "Our own script averages the atoms' charges, and gives any maximum of the density on a bond between two like atoms of a non-metal or metalloid to those atoms.", "Electrons between the atoms, as in an electride, count as an atom's unless the density has a maximum there.", "The values leave out spin–orbit coupling."], "structure": {"cell": {"a": 12.569, "b": 4.605, "c": 16.269, "beta": 110.92}, "sites": [["Ba", "4i", 0.0152, 0, 0.3891], ["Ba", "4i", 0.0964, 0, 0.9195], ["Ba", "4i", 0.239, 0, 0.2318], ["Au", "4i", 0.3304, 0, 0.4523], ["Au", "4i", 0.3859, 0, 0.9228], ["Au", "4i", 0.4475, 0, 0.7483], ["Al", "4i", 0.2615, 0, 0.5884]], "relaxed_in": "r²SCAN", "starting_structure": "a calculated one from the Alexandria database"}, "values": {"mean_charges_e": {"Ba": 1.2, "Au": -1.59, "Al": 1.18}, "charges_of_unlike_sites_e": {"Au1": -2.07, "Au2": -1.23, "Au3": -1.48}, "mean_basin_volumes_Å3": {"Ba": 30.3, "Au": 38.3, "Al": 13.9}}, "ground_state": {"method": "r²SCAN", "program": "our DFT code", "energy_above_hull_meV_per_atom": 52, "magnetic_order": "none"}, "run_times": {"this_property": ["Our DFT code, r²SCAN single point with Bader charges (14 atoms, 225 k-points): 20 s on 16 vCPUs (Intel Xeon)."]}}